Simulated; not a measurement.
{"formula": "RhSbO4", "space_group": "P2_1/c", "property": "lattice thermal conductivity", "of": {"temperature_K": 300}, "method": {"name": "the phonons' Boltzmann equation with three-phonon, four-phonon and isotope scattering, and wave-like tunnelling between branches, on forces from r²SCAN", "program": "The DFT code, phono3py 4.13 and FourPhonon 1.3, with our own scripts for the force constants", "known_error": "In our test of r²SCAN near 300 K on 44 crystals that are bonded in three dimensions, it lay typically 13% above single crystals' measured values and 50% above polycrystals', and one in ten was off by a factor of 2."}, "notes": ["The conductivity is a mean over directions, for the perfect lattice as it is at 0 K, whether or not that survives to this temperature.", "The force constants were fitted to the forces in 118 randomly displaced supercells, with Born charges found by perturbation theory with r²SCAN.", "The strongest bonds set the cubic forces' share, which says little of a loosely held atom.", "The carriers' medians are weighted by the heat that each mode carries, and that of the free path needn't be the product of the other two. These medians follow whichever modes still carry the heat, so more scattering can raise them.", "Branches are counted from the lowest at each wavevector.", "The phonons' mesh has 729 wavevectors, and a listed mode's share of the heat is that of all its equivalent wavevectors together. The modes nearest Γ also stand for the longer waves that the mesh misses, so their shares, and those of the lowest frequencies, depend on the mesh. The four-phonon rates are sampled at random, so the lifetime and share of a mode that is scattered mostly that way can be far off.", "Tunnelling between branches is in the conductivity, and is left out of the shares of the heat and of the medians.", "The grains' walls are taken to scatter every phonon. The values by axis within one grain include tunnelling.", "The crystal is taken as perfectly ordered, and any mixing of its elements on one kind of site, as in a solid solution, would usually lower the conductivity, and greatly if their masses differ widely.", "An element's sites are numbered in the order in which the structure lists them.", "Wavevectors q are in the reciprocal axes of the conventional cell.", "The values leave out spin–orbit coupling."], "caution": "The crystal's structure or ground state is in some doubt; see the notes after the results.", "structure": {"cell": {"a": 5.54, "b": 4.66, "c": 5.605, "beta": 111.96}, "sites": [["Rh", "2a", 0, 0, 0], ["Sb", "2d", 0.5, 0, 0.5], ["O", "4e", 0.1591, 0.1875, 0.3533], ["O", "4e", 0.3518, 0.6943, 0.6587]], "relaxed_in": "r²SCAN", "starting_structure": "a calculated one from the Alexandria database"}, "values": {"conductivity_W_per_m_K": 23, "conductivity_by_axis_W_per_m_K": {"a": 21, "b": 18, "c": 24}, "principal_conductivities_W_per_m_K": [18, 18, 32], "isotopically_pure_conductivity_W_per_m_K": 23, "conductivity_in_100_nm_grains_W_per_m_K": 15, "conductivity_by_axis_within_one_100_nm_grain_W_per_m_K": {"a": 14, "b": 12, "c": 16}, "frequency_below_which_heat_is_carried_in_100_nm_grains_cm-1": {"50%": 124, "90%": 267}, "percent_of_heat_by_the_lowest_three_branches_in_100_nm_grains": 58, "lattice_thermal_diffusivity_mm2_per_s": 8.6, "isochoric_heat_capacity_MJ_per_m3_K": 2.66, "heat_carriers": {"median_free_path_nm": 51, "median_speed_km_per_s": 3.8, "median_lifetime_ps": 14, "percent_of_heat_capacity_that_carries_half_the_heat": 3.1}, "frequency_below_which_heat_is_carried_cm-1": {"50%": 111, "90%": 226}, "percent_of_heat_by_frequency_cm-1": {"0 to 50": 11, "50 to 100": 31, "100 to 150": 32, "150 to 200": 11, "200 to 250": 7, "250 to 300": 3, "over 300": 4}, "percent_of_heat_by_branch": {"1": 30, "2": 30, "3": 7, "4": 11, "5": 2, "6": 2, "7 to 36": 18}, "modes_that_carry_the_most_heat": [{"branch": 2, "at": "q = (1/9, 1/9, −1/9)", "equivalent_wavevectors": 4, "frequency_cm-1": 44, "speed_km_per_s": 3.8, "lifetime_ps": 77, "percent_of_heat": 1.3}, {"branch": 2, "at": "q = (1/9, 1/9, 0)", "equivalent_wavevectors": 4, "frequency_cm-1": 51, "speed_km_per_s": 4.8, "lifetime_ps": 47, "percent_of_heat": 1.3}, {"branch": 1, "at": "q = (0, 1/9, 0)", "equivalent_wavevectors": 2, "frequency_cm-1": 31, "speed_km_per_s": 3.9, "lifetime_ps": 100, "percent_of_heat": 1.3}, {"branch": 1, "at": "q = (0, 0, 1/9)", "equivalent_wavevectors": 2, "frequency_cm-1": 27, "speed_km_per_s": 3.8, "lifetime_ps": 130, "percent_of_heat": 1.2}, {"branch": 2, "at": "q = (0, 1/9, 1/9)", "equivalent_wavevectors": 4, "frequency_cm-1": 51, "speed_km_per_s": 4.7, "lifetime_ps": 44, "percent_of_heat": 1.2}, {"branch": 3, "at": "q = (0, 0, 1/9)", "equivalent_wavevectors": 2, "frequency_cm-1": 56, "speed_km_per_s": 8.0, "lifetime_ps": 25, "percent_of_heat": 1.0}, {"branch": 2, "at": "q = (0, 0, 1/9)", "equivalent_wavevectors": 2, "frequency_cm-1": 32, "speed_km_per_s": 4.7, "lifetime_ps": 65, "percent_of_heat": 0.9}, {"branch": 2, "at": "q = (1/9, 0, 0)", "equivalent_wavevectors": 2, "frequency_cm-1": 32, "speed_km_per_s": 4.7, "lifetime_ps": 63, "percent_of_heat": 0.9}], "heat_capacity_weighted_anharmonic_linewidth_percent_of_frequency": 0.78, "cubic_forces_at_classical_thermal_displacements_percent_of_harmonic": 12, "four_phonon_percent_of_heat_carrying_phonons_scattering": 24, "tunnelling_percent_of_conductivity": 1}, "ground_state": {"method": "r²SCAN", "program": "dft", "energy_above_hull_meV_per_atom": 5, "magnetic_order": "none"}, "notes_on_the_results": {"notes": ["The direction of the lowest principal value lies along b.", "The conductivity would be 41% higher without four-phonon scattering, and 2% lower in the relaxation-time approximation.", "Our own correction for the longest sound waves, which phono3py's mesh samples poorly, gives 7% of the conductivity.", "By the fitted force constants, the lowest optical mode at Γ is 56 cm⁻¹, with 100% of its kinetic energy on O (53% on O1 and 47% on O2); and the lowest mode of the waves that double the cell, at q = (1/2, 1/2, 1/2), is 101 cm⁻¹, with 63% of its kinetic energy on Sb, 24% on Rh and 13% on O. A mode can be low because its atoms are heavy, so these shares needn't show which atom is held most loosely.", "A separate calculation of its harmonic spectrum, by frozen waves, found no imaginary mode at its own wavevectors.", "The remaining notes are on the crystal's structure and ground state.", "The crystal lies 5 meV per atom above another structure of this formula, one from the Materials Project in space group I4_1md.", "In our tests on compounds of Rh, Ir, Pd, Pt or Au with oxygen or a halogen, so narrow a gap in r²SCAN was typically 45 to 65% narrower than HSE06's, which may itself be too wide."]}, "run_times": {"this_property": ["Drawing of randomly displaced supercells: 3 s on 4 vCPUs (AMD EPYC).", "r²SCAN single point, 100 runs: from 6 s (48 atoms, 12 k-points) to 32 s (60 atoms, 36 k-points) on 16 vCPUs (AMD EPYC), summing to 20 min.", "r²SCAN single point, 22 runs (36 atoms): from 16 s (16 k-points) to 24 s (18 k-points) on 4 vCPUs (AMD EPYC), summing to 7.3 min.", "r²SCAN DFPT permittivity and Born charges with their ground state (12 atoms, 180 k-points, further k-points of its own for the field's response): 48 s on 16 vCPUs (Intel Xeon).", "phono3py and FourPhonon, phonon Boltzmann transport with three-phonon scattering and randomly sampled four-phonon processes, after a fit of force constants to given forces (12 atoms, 729 three-phonon q-points): 6.3 min on 16 vCPUs (AMD EPYC).", "Together these used 7.6 vCPU-hours."]}}